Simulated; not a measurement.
{"formula": "Ca4Al5", "space_group": "P6_3/mmc", "property": "electric field gradients and quadrupole couplings", "method": {"name": "r²SCAN", "program": "dft", "known_error": "In our tests on 74 crystals, 83 quadrupole couplings of various elements lay typically 10% from the measured ones, and within 25% four times in five, though small ones can be far off."}, "notes": ["The gradients are for atoms at rest. Vzz is the tensor's principal value of largest size. A coupling is the size of eQVzz/h, for the isotope's tabulated quadrupole moment Q (Stone, IAEA, INDC(NDS)-0833, 2021). A site's number counts its element's sites in the structure's order."], "caution": "Some of these results are doubtful; see the notes after them.", "values": {"sites": {"Ca1": {"Vzz_1e21_V_per_m2": 0.55, "asymmetry": 0.0, "isotope": "43Ca", "quadrupole_coupling_size_MHz": 0.545, "highest_NQR_line_MHz": 0.117}, "Ca2": {"Vzz_1e21_V_per_m2": -1.8, "asymmetry": 0.0, "isotope": "43Ca", "quadrupole_coupling_size_MHz": 1.78, "highest_NQR_line_MHz": 0.381}, "Al1": {"Vzz_1e21_V_per_m2": -0.34, "asymmetry": 0.0, "Vzz_axis": "along c", "isotope": "27Al", "quadrupole_coupling_size_MHz": 1.21, "highest_NQR_line_MHz": 0.363}, "Al2": {"Vzz_1e21_V_per_m2": 0.66, "asymmetry": 0.42, "Vzz_axis": "at right angles to c", "isotope": "27Al", "quadrupole_coupling_size_MHz": 2.35, "highest_NQR_line_MHz": 0.684}}}, "structure": {"cell": {"a": 5.619, "c": 16.602}, "sites": [["Ca", "4e", 0, 0, 0.1437], ["Ca", "4f", "1/3", "2/3", 0.0678], ["Al", "4f", "1/3", "2/3", 0.6199], ["Al", "6h", 0.4959, 0.9918, 0.25]], "relaxed_in": "r²SCAN", "starting_structure": "a calculated one from the Open Quantum Materials Database"}, "ground_state": {"method": "r²SCAN", "program": "dft", "energy_above_hull_meV_per_atom": 0, "magnetic_order": "none"}, "notes_on_the_results": {"notes": ["By Löwdin's projections, Al1's p orbital along the axis of Vzz holds 0.86 electrons, and the two across it 0.89 each on average; Al2's p orbital along the axis of Vzz holds 0.68 electrons, and the two across it 0.84 each on average. These counts move charge from anions to cations, so they compare only between sites with like neighbours, and to about 0.03 electron. In our tests an imbalance of under 0.2 electron followed the gradient poorly.", "At Ca1 and Ca2, a coarser mesh of k-points may change the gradient by up to a quarter, or by 0.04 × 10²¹ V/m² where it is small."]}, "run_times": {"this_property": ["r²SCAN single point with electric field gradients, 2 runs (18 atoms): 6 s (243 k-points) and 9 s (576 k-points) on 16 vCPUs (AMD EPYC).", "r²SCAN single point (18 atoms, 243 k-points): 8 s on 16 vCPUs (AMD EPYC).", "Together these used 6.1 vCPU-minutes."]}}